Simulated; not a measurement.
{"formula": "Sr2Pd3AuGe4", "space_group": "P-4m2", "property": "relaxed structure and formation energy", "method": {"name": "r²SCAN", "program": "dft", "known_error": "On alloys and other crystals with few anions or none in our tests, it missed measured formation enthalpies by 0.05 eV per atom and volumes by 1.5% on average. Its competing phases and elements may have used any of our builds. Put on one zero, their energies agreed within 0.13 meV per atom in nine of ten, but about one magnetic run in fifty ended in another state."}, "notes": ["A learned potential took the relaxation's first steps, and DFT finished it. No distortion of lower symmetry was looked for, except any that an order of spins or orbitals brings, so the crystal may be unstable against one.", "The values with spin–orbit coupling rest on a further run, with no atom moved. All the others leave it out.", "The hull is built from a list of measured and predicted phases of these elements, in the same method. Most of those were relaxed by a learned potential and then loosely by DFT, which in a few left the potential's cell as it was.", "In our tests the cohesive energies of 22 transition metals missed by 0.4 eV per atom on average, and a compound carries its elements' errors in proportion.", "The states at the Fermi level are averaged over about 0.1 eV.", "A label such as Pd1 counts that element's sites, in the structure's order.", "The formation energy is relative to fcc Sr (ferromagnetic in r²SCAN, unlike the real metal; the moments lower that metal by about 8 meV per Sr atom), fcc Pd (ferromagnetic in r²SCAN, unlike the real metal; the moments lower that metal by about 10 meV per Pd atom), fcc Au and diamond Ge.", "Our list of phases has no other structure of this formula, so none was compared."], "structure": {"cell": {"a": 4.433, "c": 10.251}, "sites": [["Sr", "2g", 0, 0.5, 0.2538], ["Pd", "1a", 0, 0, 0], ["Pd", "2g", 0, 0.5, 0.6228], ["Au", "1b", 0.5, 0.5, 0], ["Ge", "1c", 0.5, 0.5, 0.5], ["Ge", "1d", 0, 0, 0.5], ["Ge", "2g", 0, 0.5, 0.8693]], "relaxed_in": "r²SCAN", "before_relaxation": {"source": "a calculated one from the Alexandria database", "space_group": "P-4m2", "cell": {"a": 4.453, "c": 10.423}, "sites": [["Sr", "2g", 0, 0.5, 0.254], ["Pd", "1a", 0, 0, 0], ["Pd", "2g", 0, 0.5, 0.6249], ["Au", "1b", 0.5, 0.5, 0], ["Ge", "1c", 0.5, 0.5, 0.5], ["Ge", "1d", 0, 0, 0.5], ["Ge", "2g", 0, 0.5, 0.8694]]}}, "values": {"formation_energy_eV_per_atom": -0.655, "energy_above_hull_meV_per_atom": 24, "cohesive_energy_eV_per_atom": 4.14, "band_gap_eV": 0.0, "states_at_fermi_level_per_eV_per_atom": 0.43, "unenhanced_sommerfeld_coefficient_mJ_per_K2_per_mol_of_atoms": 1.01, "density_g_per_cm3": 8.09, "volume_Å3_per_atom": 20.15, "magnetic_order": "none", "formation_energy_with_spin_orbit_eV_per_atom": -0.657, "band_gap_with_spin_orbit_eV": 0.0, "states_at_fermi_level_with_spin_orbit_per_eV_per_atom": 0.43, "dimensions_of_bonding": 3, "is_polar": false, "nearest_neighbours_Å": {"Pd–Ge": 2.53, "Au–Ge": 2.59, "Sr–Ge": 3.36}, "neighbours": {"Sr": "8 Ge (4 at 3.36 and 4 at 3.38 Å), 6 Pd (4 at 3.38 and 2 at 3.42 Å) and 2 Au at 3.42 Å [1 more Ge at 3.94 Å]", "Pd1": "4 Ge at 2.59 Å, 4 Au at 3.13 Å and 4 Sr at 3.42 Å", "Pd2": "5 Ge (1 at 2.53 and 4 at 2.55 Å) and 4 Sr at 3.38 Å", "Au": "4 Ge at 2.59 Å, 4 Pd at 3.13 Å and 4 Sr at 3.42 Å", "Ge1 and Ge2": "4 Pd at 2.55 Å, 4 Ge at 3.13 Å and 4 Sr at 3.36 Å", "Ge3": "3 Pd (1 at 2.53 and 2 at 2.59 Å), 2 Au at 2.59 Å and 4 Sr at 3.38 Å [1 more Sr at 3.94 Å]"}, "lowest_mixture_of_other_formulas": [{"formula": "Sr3Pd2Au2Ge4", "space_group": "Immm", "share_of_atoms": 0.55, "formation_energy_eV_per_atom": -0.75, "structure_is_from": "OQMD"}, {"formula": "SrPd2Ge2", "space_group": "I4/mmm", "share_of_atoms": 0.25, "formation_energy_eV_per_atom": -0.731, "structure_is_from": "the Materials Project"}, {"formula": "PdGe", "space_group": "Pnma", "share_of_atoms": 0.2, "formation_energy_eV_per_atom": -0.418, "structure_is_from": "the Materials Project"}], "energy_above_that_mixture_meV_per_atom": 24}, "notes_on_the_results": {"notes": ["No lower state came from starting with parallel or opposed spins."]}, "run_times": {"relaxation_and_ground_state": ["The learned potential PET-MAD, first guess at the structure, which DFT may not use (10 atoms): 14 s on 4 vCPUs (AMD EPYC).", "r²SCAN single point, 9 runs (10 atoms): from 12 s (192 k-points, light settings) to 32 s (192 k-points, spin-polarised, light settings) on 4 vCPUs (AMD EPYC), summing to 3.3 min.", "r²SCAN single point, 3 runs (20 atoms, spin-polarised, light settings): from 21 s (98 k-points) to 31 s (96 k-points) on 16 vCPUs (AMD EPYC), summing to 75 s.", "r²SCAN relaxation, 2 runs (10 atoms): 7 s (196 k-points, 5 steps) and 17 s (432 k-points, 4 steps) on 16 vCPUs (AMD EPYC).", "r²SCAN single point with band energies (10 atoms, 256 k-points, bands at 115 k-points): 17 s on 16 vCPUs (AMD EPYC).", "r²SCAN single point with density of states (10 atoms, 147 k-points, 1,176-point k-mesh for the density of states): 18 s on 16 vCPUs (AMD EPYC).", "r²SCAN+SOC single point with density of states (10 atoms, 147 k-points, 1,176-point k-mesh for the density of states): 53 s on 16 vCPUs (AMD EPYC).", "Together these used 64 vCPU-minutes."]}}